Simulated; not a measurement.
{"formula": "K4PuO4", "space_group": "P-1", "property": "orbital make-up of the electronic states", "method": {"name": "r²SCAN+rVV10, with Löwdin's projections of the states", "program": "our DFT code", "known_error": "In our tests on 61 crystals, our DFT code and VASP agreed within 0.05 eV on a centre and 1 point on a share nine times in ten, but another choice of orbitals often changes a share by 10 to 60% of itself, and typically moves a centre by 0.1 eV, or by 0.3 for an early metal's d and 0.7 for a metal's p."}, "notes": ["Our DFT code projects the states on free atoms' orbitals, made orthogonal by Löwdin's method, and our own script averages over energy, so counts and shares are approximate.", "A shell's centre is the mean energy of the middle 80% of its filled states, over all its element's atoms, and its marks are the means around their 10% and 90% points. Its count includes its share of the bonds, so a formally empty shell has one too.", "What a shell has below the lowest energy that is counted, as in the 2s bands of N, O and F, is left out, so its count can be short.", "Energies are from the valence-band top, and states are counted down to −12 eV, or −17 for K 3p. A shell may have gaps between its marks, so its centre is a mean and needn't be a level. Weight in a distant band can pull a mark far out, and the centre too.", "In reality the 5f states of Pu are much changed by spin–orbit coupling and by correlation, which are left out, so their figures are only a rough guide.", "The shares of the highest filled and the lowest empty state are means over any states that are degenerate with them. Those within 0.3 eV can differ, since a flatter band nearby can outweigh that state.", "The d shell of Pu is wide enough to take in part of the neighbours' states, so its weight in the filled states can be too high.", "The remaining notes are on the crystal's structure and ground state.", "A partly filled 5f shell has several states in r²SCAN, and a calculation can end in one that is up to 0.1 eV per atom above the lowest, with another gap and another ranking of the magnetic orders. An order of the 5f electrons can distort a crystal far more here than it really does: in our tests it strained a cubic one by 3.5%.", "r²SCAN puts the filled 5f levels of plutonium too high and the empty ones too low, so the real gap may be much wider than r²SCAN's, as it was by 1.5 to 2 eV in our tests of three dioxides.", "r²SCAN+rVV10 can choose the wrong magnetic order, or give one to a crystal that really has none."], "caution": "Some of these results are doubtful; see the notes after them.", "values": {"filled_shells": {"K 3p": {"electrons_per_atom": 5.9, "centre_eV": -14.99, "lower_mark_eV": -15.4, "upper_mark_eV": -14.6}, "Pu 6d": {"electrons_per_atom": 1.5, "centre_eV": -4.65, "lower_mark_eV": -5.3, "upper_mark_eV": -3.4}, "Pu 5f": {"electrons_per_atom": 4.8, "centre_eV": -2.51, "lower_mark_eV": -4.3, "upper_mark_eV": -1.2}, "O 2p": {"electrons_per_atom": 4.8, "centre_eV": -3.87, "lower_mark_eV": -5.1, "upper_mark_eV": -2.7}}, "shares_within_0.3_eV_of_the_valence_band_top_percent": {"Pu 5f": 3, "O 2p": 2, "the rest": 94}, "shares_within_0.3_eV_of_the_conduction_band_bottom_percent": {"Pu 5f": 74, "O 2p": 10, "the rest": 15}, "shares_of_the_highest_filled_state_percent": {"Pu 5f": 2, "O 2p": 2, "Pu 6d": 1, "the rest": 96}, "shares_of_the_lowest_empty_state_percent": {"Pu 5f": 14, "O 2p": 4, "the rest": 82}}, "structure": {"cell": {"a": 3.553, "b": 6.442, "c": 10.474, "alpha": 101.45, "beta": 98.15, "gamma": 105.99}, "sites": [["K", "2i", 0.2798, 0.8275, 0.6794], ["K", "2i", 0.3601, 0.5937, 0.1511], ["Pu", "1a", 0, 0, 0], ["O", "2i", 0.0325, 0.9211, 0.172], ["O", "2i", 0.3525, 0.7647, 0.9285]], "relaxed_in": "r²SCAN+rVV10", "starting_structure": "a calculated one from the Alexandria database"}, "ground_state": {"method": "r²SCAN+rVV10", "program": "our DFT code", "energy_above_hull_meV_per_atom": 26, "magnetic_order": "antiferromagnetic"}, "notes_on_the_results": {"notes": ["The highest energy at which K 3p holds most of the states is −14.48 eV, and the next band begins 9.00 eV above that.", "The rest of the states lies in shells that aren't named, such as most elements' outer s, or in no orbital, as between the atoms. At the valence-band top and lowest empty state it is so large that the named shells are a poor description. Most metals' empty p shells aren't projected on, so their neighbours' counts and shares take in part of that weight.", "The remaining notes are on the crystal's structure and ground state.", "The crystal's relaxation began in space group C2/m with 9 atoms in the primitive cell, and didn't keep that symmetry.", "The ground state's moments on plutonium are the spins alone, without the orbital moments that spin–orbit coupling brings. The real moments on plutonium, and their order, may be quite different, or they may vanish.", "Against the structure on which the magnetic orders were first compared, the lowest one's relaxation strains the crystal by up to 18.5% and shifts atoms by up to 0.73 Å."]}, "run_times": {"this_property": ["Our DFT code, r²SCAN+rVV10 single point with density of states (18 atoms, 75 k-points, 480-point k-mesh for the density of states, spin-polarised): 5.4 min on 16 vCPUs (Intel Xeon)."]}}